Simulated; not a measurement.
{"formula": "YHfPt4Ga2", "space_group": "P-6m2", "property": "optical response and colour of a metal", "method": {"name": "r²SCAN", "program": "dft", "known_error": "In our tests on 21 metals, its reflectance near 633 nm missed the measured one by 4 percentage points in the median, but by 19 to 28 in copper, TiN and AuAl₂, and in an earlier test by 38 in VN."}, "notes": ["The spectrum is that of independent particles, without local fields or spin–orbit coupling. The free electrons' damping isn't calculated, but taken as 0.1 eV. The transitions between bands are smeared by 0.1 eV, and their lifetimes, which would smooth peaks and dips, are left out.", "A reflectance is a flat surface's at normal incidence, and the colour is that of its mirror reflection in daylight. They and ε are means over polarisations. The film is free-standing and has that mean ε, and the sunlight is AM1.5G. The sphere is far smaller than the wavelength, and a value for a range is a mean over photon energy. The dip is the lowest clear local minimum from 390 to 750 nm, and its place is only rough.", "The lowest plasmon is taken as the first energy at which ε₁ rises through zero with an ε₂ under 2, or under 5 if that zero is sharp. The strongest peak of energy loss can lie far higher. Over 8 eV ε₁ often grazes zero, so the plasmon can be many eV wide, and another zero could have counted. Its energy hasn't been tested against measurement."], "structure": {"cell": {"a": 4.303, "c": 8.912}, "sites": [["Y", "1a", 0, 0, 0], ["Hf", "1d", "1/3", "2/3", 0.5], ["Pt", "2g", 0, 0, 0.3468], ["Pt", "2h", "1/3", "2/3", 0.1768], ["Ga", "2i", "2/3", "1/3", 0.2495]], "relaxed_in": "r²SCAN", "starting_structure": "a calculated one from the Open Quantum Materials Database"}, "values": {"unscreened_plasma_energy_of_free_electrons_eV": 4.59, "least_unscreened_plasma_energy_over_polarisations_eV": 2.58, "polarisation_of_plasmon_and_onset": "across c", "lowest_plasmon_eV": 13.98, "interband_onset_eV": null, "reflectance_percent": {"450 nm": 39, "550 nm": 43, "633 nm": 50, "650 nm": 51}, "permittivity_at_633_nm": {"ε1": 1.4, "ε2": 14}, "dip_in_reflectance": {"wavelength_nm": 470, "reflectance_percent": 38}, "interband_ε2": {"0.5 eV": 81, "0.75 eV": 39, "1 eV": 20, "1.25 eV": 18, "1.5 eV": 16, "2 eV": 14, "3 eV": 12, "5 eV": 8.1}, "colour_CIELAB": {"L*": 72, "a*": 5, "b*": 6, "C*": 8}, "sunlight_absorbed_by_an_opaque_piece_percent": 45, "daylight_through_a_10_nm_film_percent": 35, "width_of_hyperbolic_range_eV": 0.0, "absorption_of_a_small_sphere_in_water_um2_per_um3": {"400 to 700 nm": 17, "700 to 1350 nm": 6.2}, "mean_interband_ε2_from_800_to_2500_nm": 31}, "ground_state": {"method": "r²SCAN", "program": "dft", "energy_above_hull_meV_per_atom": 26, "magnetic_order": "none"}, "notes_on_the_results": {"notes": ["The free electrons' plasma energy is 4.59 eV (5.3 across c and 2.6 along c). The plasmon is given for light polarised across c, where the crystal conducts best. That polarisation's ε₁ first rises through zero at 2.25 eV, but with an ε₂ of 9.5 that is too damped to count as a plasmon. The lowest zero that is sharp, or has little loss, is the plasmon at 13.98 eV.", "Up to 8 eV, the mean ε₂ of the transitions between bands has local peaks of 83 at 0.5 eV, 14 at 3.2 eV and 9.8 at 5.7 eV. For light polarised across c, the ε₂ of the transitions between bands is already over 1 at 0.3 eV, the lowest energy that is looked at, so no onset is given. A clear window, in which it stays under 1 just above the plasmon, is looked for only where the plasmon lies under 5 eV.", "At 633 nm, by axis, ε is −3.0 + 11i across c and 10 + 21i along c.", "The absorption of a small sphere of it in water has no strong, clear peak between 0.5 and 5 eV, but rises to 48 μm² per μm³ by 5 eV. The sphere's plasmon needs ε₁ near −3.5 and a small ε₂.", "From 0.90 eV to 2.25 eV, ε₁ is negative for one polarisation and positive for another, and that is the widest of several such stretches. But to count as hyperbolic it has to be larger in size than ε₂ in both, and no such range is 0.05 eV wide. Within that stretch it comes nearest at 1.56 eV, where ε is −11 + 16i across c and 13 + 15i along c."]}, "run_times": {"this_property": ["r²SCAN single point with independent-particle optics (8 atoms, 500 k-points, 142 bands, k·p interpolation between the k-points): 85 s on 4 vCPUs (AMD EPYC)."]}}